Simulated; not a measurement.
{"formula": "PdPtSn2", "space_group": "P2_1/m", "property": "electric field gradients and quadrupole couplings", "method": {"name": "r²SCAN", "program": "our DFT code", "known_error": "These runs use's own PAW data, which differ from the ground state's."}, "notes": ["The gradients are for atoms at rest. Vzz is the tensor's principal value of largest size. A coupling is the size of eQVzz/h, for the isotope's tabulated quadrupole moment Q (Stone, IAEA, INDC(NDS)-0833, 2021). A site's number counts its element's sites in the structure's order.", "Spin–orbit coupling is left out, which can move the gradients at and beside Pt and Sn. In our tests it moved some heavy elements' by next to nothing, and Bi's in Bi₂Se₃ by over half.", "We haven't compared a gradient at Pt with measurement, so the known error doesn't cover it."], "caution": "Some of these results are doubtful; see the notes after them.", "structure": {"cell": {"a": 5.896, "b": 3.956, "c": 7.368, "beta": 115.37}, "sites": [["Pd", "2e", 0.1824, 0.25, 0.0225], ["Pt", "2e", 0.1856, 0.25, 0.5156], ["Sn", "2e", 0.6988, 0.25, 0.6858], ["Sn", "2e", 0.7023, 0.25, 0.1876]], "relaxed_in": "r²SCAN", "starting_structure": "a calculated one from the Alexandria database"}, "values": {"sites": {"Pd": {"Vzz_1e21_V_per_m2": 5.75, "asymmetry": 0.41, "isotope": "105Pd", "quadrupole_coupling_size_MHz": 91.8, "highest_NQR_line_MHz": 26.7}, "Pt": {"Vzz_1e21_V_per_m2": 13.2, "asymmetry": 0.46, "Vzz_axis": "at 54° to its shortest bond (to Sn)"}, "Sn1": {"Vzz_1e21_V_per_m2": 4.06, "asymmetry": 0.1}, "Sn2": {"Vzz_1e21_V_per_m2": 4.83, "asymmetry": 0.92}}}, "ground_state": {"method": "r²SCAN", "program": "our DFT code", "energy_above_hull_meV_per_atom": 116, "magnetic_order": "none"}, "notes_on_the_results": {"notes": ["By Löwdin's projections in our DFT code, Pt's d orbitals hold 9.08 electrons, and dxy + dx²−y² − (dxz + dyz)/2 − dz² is −0.03, with z along the axis of Vzz. These counts move charge from anions to cations, so they compare only between sites with like neighbours, and to about 0.03 electron. A positive imbalance makes Vzz more positive, but uneven p orbitals, which aren't counted, often outweigh it.", "The gradient at Pd and Pt is what is left of large parts that cancel. In our repeats of gradients over 0.3 × 10²¹ V/m² that passed our other checks, our DFT code's and VASP's sizes differed by over a quarter at 3 of 36 sites of Pd.", "At Pd, Sn1 and Sn2, a coarser mesh of k-points may change the gradient by up to a quarter, or by 0.04 × 10²¹ V/m² where it is small.", "Where the asymmetry is near 1, Vzz's sign and axis say little."]}, "run_times": {"this_property": ["Our DFT code, r²SCAN single point with electric field gradients (8 atoms, 2,640 k-points): 69 s on 16 vCPUs (Intel Xeon).", "Our DFT code, r²SCAN single point with electric field gradients on a coarser k-mesh as a check (8 atoms, 1,188 k-points): 79 s on 4 vCPUs (Intel Xeon).", "Our DFT code, r²SCAN single point (8 atoms, 560 k-points): 14 s on 16 vCPUs (AMD EPYC).", "Together these used 27 vCPU-minutes."]}}